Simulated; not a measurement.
{"formula": "Zr8Rh3Cu", "space_group": "P4/mmm", "property": "optical response and colour of a metal", "method": {"name": "r²SCAN", "program": "dft", "known_error": "In our tests on 21 metals, its reflectance near 633 nm missed the measured one by 4 percentage points in the median, but by 19 to 28 in copper, TiN and AuAl₂, and in an earlier test by 38 in VN."}, "notes": ["The spectrum is that of independent particles, without local fields or spin–orbit coupling. The free electrons' damping isn't calculated, but taken as 0.1 eV. The transitions between bands are smeared by 0.1 eV, and their lifetimes, which would smooth peaks and dips, are left out.", "A reflectance is a flat surface's at normal incidence, and the colour is that of its mirror reflection in daylight. They and ε are means over polarisations. The film is free-standing and has that mean ε, and the sunlight is AM1.5G. The sphere is far smaller than the wavelength, and a value for a range is a mean over photon energy.", "The lowest plasmon is taken as the first energy at which ε₁ rises through zero with an ε₂ under 2, or under 5 if that zero is sharp. The strongest peak of energy loss can lie far higher. Over 8 eV ε₁ often grazes zero, so the plasmon can be many eV wide, and another zero could have counted. Its energy hasn't been tested against measurement."], "structure": {"cell": {"a": 3.289, "c": 21.455}, "sites": [["Zr", "2g", 0, 0, 0.1714], ["Zr", "2g", 0, 0, 0.3242], ["Zr", "2h", 0.5, 0.5, 0.0764], ["Zr", "2h", 0.5, 0.5, 0.4212], ["Rh", "1a", 0, 0, 0], ["Rh", "2h", 0.5, 0.5, 0.2474], ["Cu", "1b", 0, 0, 0.5]], "relaxed_in": "r²SCAN", "starting_structure": "a calculated one, made by putting other elements into a structure from the Materials Project or the Crystallography Open Database and relaxing it with the learned potential PET-OMat"}, "values": {"unscreened_plasma_energy_of_free_electrons_eV": 3.41, "least_unscreened_plasma_energy_over_polarisations_eV": 2.2, "polarisation_of_plasmon_and_onset": "across c", "lowest_plasmon_eV": 13.08, "interband_onset_eV": null, "reflectance_percent": {"450 nm": 56, "550 nm": 60, "633 nm": 59, "650 nm": 59}, "permittivity_at_633_nm": {"ε1": -0.61, "ε2": 28}, "interband_ε2": {"0.5 eV": 90, "0.75 eV": 59, "1 eV": 41, "1.25 eV": 30, "1.5 eV": 27, "2 eV": 27, "3 eV": 15, "5 eV": 11}, "plasmonic_quality_−ε1/ε2_at_633_nm": 0.02, "colour_CIELAB": {"L*": 81, "a*": -1, "b*": 3, "C*": 3}, "sunlight_absorbed_by_an_opaque_piece_percent": 39, "daylight_through_a_10_nm_film_percent": 18, "width_of_hyperbolic_range_eV": 0.0, "absorption_of_a_small_sphere_in_water_um2_per_um3": {"400 to 700 nm": 13, "700 to 1350 nm": 4.6}, "mean_interband_ε2_from_800_to_2500_nm": 46}, "ground_state": {"method": "r²SCAN", "program": "dft", "energy_above_hull_meV_per_atom": 13, "magnetic_order": "none"}, "notes_on_the_results": {"notes": ["The free electrons' plasma energy is 3.41 eV (3.9 across c and 2.2 along c). The plasmon is given for light polarised across c, where the crystal conducts best. That polarisation's ε₁ first rises through zero at 1.36 eV, but with an ε₂ of 26 that is too damped to count as a plasmon. The lowest zero that is sharp, or has little loss, is the plasmon at 13.08 eV.", "Up to 8 eV, the mean ε₂ of the transitions between bands has a local peak of 15 at 4.2 eV. For light polarised across c, the ε₂ of the transitions between bands is already over 1 at 0.3 eV, the lowest energy that is looked at, so no onset is given. A clear window, in which it stays under 1 just above the plasmon, is looked for only where the plasmon lies under 5 eV.", "At 633 nm, depending on the polarisation, it reflects 59% across c and 61% along c, a contrast of 2 points.", "The absorption of a small sphere of it in water has no strong, clear peak between 0.5 and 5 eV, but rises to 49 μm² per μm³ by 5 eV. The sphere's plasmon needs ε₁ near −3.5 and a small ε₂.", "From 3.33 eV to 4.19 eV, ε₁ is negative for one polarisation and positive for another, and that is the widest of several such stretches. But to count as hyperbolic it has to be larger in size than ε₂ in both, and no such range is 0.05 eV wide. Within that stretch it comes nearest at 3.59 eV, where ε is −1.9 + 12i across c and 1.7 + 11i along c."]}, "run_times": {"this_property": ["r²SCAN single point with independent-particle optics (12 atoms, 242 k-points, 211 bands, k·p interpolation between the k-points): 3.3 min on 4 vCPUs (AMD EPYC)."]}}